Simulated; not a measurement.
{"formula": "BaCo2Ge2", "space_group": "I4/mmm", "property": "band gap", "method": {"name": "HSE06, without phonons or spin–orbit coupling", "program": "dft", "known_error": "In our tests HSE06 closed several narrow gaps, of up to 0.3 eV, and an optical one of 0.75 eV. A zero can also be false where the real crystal has a lower symmetry."}, "notes": ["The remaining notes are on the crystal's structure and ground state.", "r²SCAN puts the magnetic metals Cr, Fe and Co too low in energy beside many of their compounds, so one that has been made can seem unstable, most of all where that element is among its competing phases.", "r²SCAN can give a metal moments that are too large, or that the real one lacks, and can choose the wrong order."], "caution": "The crystal's structure or ground state is in some doubt; see the notes after the results.", "values": {"band_gap_eV": 0.0}, "structure": {"cell": {"a": 4.106, "c": 11.968}, "sites": [["Ba", "2a", 0, 0, 0], ["Co", "4d", 0, 0.5, 0.25], ["Ge", "4e", 0, 0, 0.3439]], "relaxed_in": "r²SCAN", "starting_structure": "a calculated one from the Materials Project"}, "ground_state": {"method": "r²SCAN", "program": "dft", "energy_above_hull_meV_per_atom": 53, "band_gap_eV": 0.0, "magnetic_order": "antiferromagnetic"}, "notes_on_the_results": {"notes": ["The remaining notes are on the crystal's structure and ground state.", "In its magnetic order, a distortion strains the crystal by up to 0.6%, which is averaged out in the structure that is given."]}, "run_times": {"this_property": ["HSE06 single point with band energies (10 atoms, 90 k-points, bands at 7 k-points, spin-polarised): 14 min on 16 vCPUs (AMD EPYC).", "HSE06 single point (10 atoms, 90 k-points, spin-polarised): 5.0 min on 16 vCPUs (Intel Xeon).", "Together these used 5.0 vCPU-hours."]}}